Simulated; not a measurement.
{"formula": "V6FePt", "space_group": "Pm-3", "property": "altermagnetism and spin splitting", "method": {"name": "r²SCAN", "program": "dft", "known_error": "Its classing of a given order agreed with a second analysis for all 137 antiferromagnets in our tests, so it is as sure as the calculated order and structure."}, "notes": ["In the calculated order, spins are opposed in all of the Fe–Fe pairs at 4.72 Å and in none at 6.68 Å. The real crystal's pattern can be another.", "The values leave out spin–orbit coupling.", "The remaining notes are on the crystal's structure and ground state.", "r²SCAN puts the magnetic metals Cr, Fe and Co too low in energy beside many of their compounds, so one that has been made can seem unstable, most of all where that element is among its competing phases.", "r²SCAN can give a metal moments that are too large, or that the real one lacks, and can choose the wrong order."], "structure": {"cell": {"a": 4.722}, "sites": [["V", "6f", 0.2445, 0, 0.5], ["Fe", "1a", 0, 0, 0], ["Pt", "1b", 0.5, 0.5, 0.5]], "relaxed_in": "r²SCAN", "starting_structure": "a guess, made by putting other elements into another crystal's structure, and relaxing or resizing it with learned potentials"}, "values": {"is_altermagnet": false, "largest_spin_moment_within_a_sphere_μB": 2.04}, "ground_state": {"method": "r²SCAN", "program": "dft", "energy_above_hull_meV_per_atom": 15, "magnetic_order": "antiferromagnetic"}, "notes_on_the_results": {"notes": ["It isn't an altermagnet, since a translation takes one spin's atoms to the other's, which makes the two spins' bands the same at every k-point. None of the orders that were searched is one."]}}